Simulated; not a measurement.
{"material": "Ag(111) on Ta₂Si(112) (CuAl₂ structure)", "family": "metal films on silicides and a germanide", "design": {"metal": "Ag(111)", "substrate": "Ta2Si(112)"}, "interface": "Ag(111) on Ta₂Si(112) (CuAl₂ structure)", "metal_structure": "fcc", "model": "A clean film on a clean face, at 0 K. It is strained to a common cell with at least six of its atoms to a layer, and never to a smaller one or a multiple of that, even where the two lattices match, so it usually meets the face at many different sites. The work of adhesion is the work to part them, or twice the metal's surface energy if that is less. The contact angle follows from it by the Young–Dupré equation.", "method": "r²SCAN+rVV10 with PAW at 450 eV, in the DFT code. The learned potential PET-MAD searched for the face's reconstruction and the film's placing, and DFT relaxed the lowest that it found, with the ceramic's lower half held and the film's outer layers rigid. There is no dipole correction. Each material's crystal and surface energy, and an insulator's band edges, were calculated once beforehand, and aren't among this design's timed runs.", "check_against_measurements": {"summary": "No measurement of wetting was found for these crystals, so the values are unchecked. On insulating oxides and halides, the same method's changes were 0.73 J/m² off, against 0.84 for predicting none.", "properties": {}}, "work_of_adhesion_J_per_m2": 2.47, "work_to_part_J_per_m2": 2.47, "work_to_part_before_sides_relax_J_per_m2": 2.58, "work_to_part_by_PET_MAD_J_per_m2": 2.25, "given_back_as_sides_relax_J_per_m2": {"film": 0.06, "ceramic": 0.05}, "contact_angle_degrees": 4, "metal_surface_energy_J_per_m2": 1.24, "ceramic_surface_energy_mean_of_both_faces_J_per_m2": 2.95, "first_layer_above_highest_ceramic_atom_angstrom": 2.19, "first_layer_to_nearest_ceramic_atom": {"Ag–Ta": {"least_angstrom": 2.75, "mean_angstrom": 2.89, "film_atoms": 6, "film_atoms_near_the_least": 6, "near_means_within_angstrom": 0.35}, "Ag–Si": {"least_angstrom": 2.68, "mean_angstrom": 2.95, "film_atoms": 6, "film_atoms_near_the_least": 4, "near_means_within_angstrom": 0.35}}, "in_the_top_angstrom_of_a_cell_of_the_bare_face": "4 Ta and 2 Si", "area_angstrom2": 43.8, "film_principal_strains": [0.0074, 0.0065], "angle_as_laid_between_film_shortest_in_plane_bond_and_face_shortest_repeat_degrees": 30.0, "k_mesh": [5, 3, 1], "crystals": ["Ta₂Si is indexed in I4/mcm, with a = 6.153 Å, c = 5.041 Å, as DFT relaxed it. It started from the Materials Project's entry mp-2783, which PET-MAD relaxed first."], "structure_relaxed_by_PET_MAD": {"cell_angstrom": [[0.0, 5.028, 0.0], [-8.702, 0.0, 0.0], [0.0, 0.0, 27.473]], "elements": ["Ta", "Ta", "Ta", "Si", "Si", "Ta", "Ta", "Si", "Ta", "Ta", "Si", "Ta", "Ta", "Ta", "Si", "Si", "Ta", "Ta", "Ta", "Si", "Ta", "Ta", "Si", "Ta", "Ag", "Ag", "Ag", "Ag", "Ag", "Ag", "Ag", "Ag", "Ag", "Ag", "Ag", "Ag", "Ag", "Ag", "Ag", "Ag", "Ag", "Ag", "Ag", "Ag", "Ag", "Ag", "Ag", "Ag"], "positions_angstrom": [[-6.525, 0.607, 5.5], [-0.762, 4.512, 5.949], [-3.586, 4.514, 5.953], [-4.317, 1.955, 5.599], [-0.033, 1.954, 5.601], [-6.526, 3.147, 6.502], [-2.176, 1.872, 7.152], [-0.003, 3.14, 7.974], [-5.096, 0.658, 7.954], [-7.957, 0.658, 7.955], [-4.348, 3.14, 7.974], [-2.175, 4.443, 8.684], [-6.525, 3.047, 9.475], [-0.779, 1.858, 10.129], [-4.383, 4.393, 10.133], [-8.668, 4.395, 10.131], [-3.574, 1.857, 10.128], [-6.524, 0.655, 11.039], [-2.171, 4.379, 11.533], [-8.705, 0.562, 12.494], [-5.082, 3.072, 12.292], [-7.97, 3.079, 12.29], [-4.347, 0.552, 12.491], [-2.18, 1.941, 12.66], [-3.704, 6.972, 14.972], [-2.198, 4.383, 14.55], [-6.538, 6.983, 14.664], [-5.123, 4.444, 14.896], [-9.371, 6.974, 14.976], [-7.966, 4.444, 14.898], [-3.618, 3.624, 17.241], [-2.184, 6.097, 17.212], [-6.536, 3.574, 17.239], [-5.109, 6.11, 17.261], [-9.45, 3.624, 17.247], [-7.959, 6.11, 17.263], [-3.63, 5.273, 19.62], [-2.18, 2.759, 19.62], [-6.53, 5.273, 19.62], [-5.08, 2.759, 19.62], [-9.431, 5.273, 19.62], [-7.981, 2.759, 19.62], [-3.63, 6.949, 21.973], [-2.18, 4.435, 21.973], [-6.53, 6.949, 21.973], [-5.08, 4.435, 21.973], [-9.431, 6.949, 21.973], [-7.981, 4.435, 21.973]]}, "structure_relaxed_by_DFT": {"cell_angstrom": [[0.0, 5.028, 0.0], [-8.702, 0.0, 0.0], [0.0, 0.0, 27.473]], "elements": ["Ta", "Ta", "Ta", "Si", "Si", "Ta", "Ta", "Si", "Ta", "Ta", "Si", "Ta", "Ta", "Ta", "Si", "Si", "Ta", "Ta", "Ta", "Si", "Ta", "Ta", "Si", "Ta", "Ag", "Ag", "Ag", "Ag", "Ag", "Ag", "Ag", "Ag", "Ag", "Ag", "Ag", "Ag", "Ag", "Ag", "Ag", "Ag", "Ag", "Ag", "Ag", "Ag", "Ag", "Ag", "Ag", "Ag"], "positions_angstrom": [[-6.525, 0.607, 5.5], [-0.762, 4.512, 5.949], [-3.586, 4.514, 5.953], [-4.317, 1.955, 5.599], [-0.033, 1.954, 5.601], [-6.526, 3.147, 6.502], [-2.176, 1.872, 7.152], [-0.003, 3.14, 7.974], [-5.096, 0.658, 7.954], [-7.957, 0.658, 7.955], [-4.348, 3.14, 7.974], [-2.175, 4.443, 8.684], [-6.526, 3.083, 9.467], [-0.748, 1.854, 10.135], [-4.372, 4.399, 10.161], [-8.681, 4.4, 10.161], [-3.603, 1.853, 10.135], [-6.527, 0.658, 10.956], [-2.176, 4.431, 11.576], [-8.669, 0.584, 12.5], [-5.11, 3.082, 12.282], [-7.942, 3.084, 12.282], [-4.385, 0.582, 12.501], [-2.176, 1.963, 12.6], [-3.714, 6.99, 14.879], [-2.186, 4.39, 14.59], [-6.533, 7.041, 14.693], [-5.111, 4.491, 14.832], [-9.351, 6.994, 14.882], [-7.963, 4.493, 14.834], [-3.628, 3.636, 17.151], [-2.184, 6.119, 17.103], [-6.535, 3.597, 17.148], [-5.111, 6.126, 17.165], [-9.443, 3.638, 17.153], [-7.958, 6.126, 17.167], [-3.635, 5.282, 19.485], [-2.185, 2.768, 19.485], [-6.536, 5.282, 19.485], [-5.086, 2.768, 19.485], [-9.436, 5.282, 19.485], [-7.986, 2.768, 19.485], [-3.635, 6.958, 21.838], [-2.185, 4.444, 21.838], [-6.536, 6.958, 21.838], [-5.086, 4.444, 21.838], [-9.436, 6.958, 21.838], [-7.986, 4.444, 21.838]]}, "run_times": ["search of a film's placings with PET-MAD (48 atoms): 63 s on 16 vCPUs (AMD EPYC).", "r²SCAN+rVV10 relaxation of a slab, 5 runs (24 to 48 atoms): 38 to 97 s each on 16 vCPUs (AMD EPYC, Intel Xeon)."]}